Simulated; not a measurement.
{"formula": "C6H16Br4CuN2", "space_group": "P-1", "property": "effective masses", "method": {"name": "r²SCAN+rVV10 without spin–orbit coupling or phonons, as the bare bands' conductivity masses, averaged over each edge's carriers at 300 K", "program": "The DFT code and BoltzTraP2 26.3.1"}, "notes": ["A carrier's mass is the harmonic mean over directions.", "The distance to the next band is the least at one k-point, among the states within 0.1 eV of the edge.", "The moments are held in their order, which a real crystal may have lost at 300 K. Another order, even of nearly the same energy, can halve or double a heavy mass.", "Values are capped at 50 mₑ. A heavier mass is only rough, and the interpolation's noise can make it far too light.", "Coordinates of k are in the reciprocal axes of the conventional cell.", "The remaining notes are on the crystal's structure and ground state.", "r²SCAN binds monovalent Cu in halides too weakly against divalent Cu and the metal, by 0.3 to 0.5 eV for each Cu atom in our tests against measurement. So it makes the real CuCl, CuBr and CuI unstable, and halides with less Cu too stable.", "Without a U, the gap in r²SCAN+rVV10 of a compound with moments on an open d shell can be several times too narrow.", "r²SCAN+rVV10 can choose the wrong magnetic order, or give one to a crystal that really has none."], "caution": "Some of these results are doubtful; see the notes after them.", "structure": {"cell": {"a": 7.012, "b": 7.049, "c": 13.511, "alpha": 92.74, "beta": 98.13, "gamma": 90.11}, "sites": [["N", "2i", 0.0142, 0.4246, 0.0973], ["N", "2i", 0.4414, 0.0256, 0.5971], ["H", "2i", 0.0641, 0.3192, 0.1451], ["H", "2i", 0.0562, 0.4753, 0.8622], ["H", "2i", 0.048, 0.7752, 0.0219], ["H", "2i", 0.156, 0.2971, 0.5968], ["H", "2i", 0.1956, 0.3927, 0.4831], ["H", "2i", 0.2187, 0.0353, 0.4775], ["H", "2i", 0.2608, 0.3952, 0.0276], ["H", "2i", 0.2773, 0.5736, 0.1266], ["H", "2i", 0.261, 0.8576, 0.8991], ["H", "2i", 0.3686, 0.6309, 0.9056], ["H", "2i", 0.3442, -0.0056, 0.6453], ["H", "2i", 0.3809, 0.4038, 0.588], ["H", "2i", 0.4039, 0.7956, 0.0109], ["H", "2i", 0.3991, 0.2207, 0.3694], ["H", "2i", 0.4037, 0.7508, 0.5322], ["H", "2i", 0.4521, 0.8864, 0.3635], ["Cu", "2i", 0.0298, 0.9229, 0.2491], ["C", "2i", 0.1264, 0.6618, 0.9873], ["C", "2i", 0.1847, 0.5109, 0.0615], ["C", "2i", 0.2634, 0.3171, 0.5472], ["C", "2i", 0.3005, 0.741, 0.9479], ["C", "2i", 0.3379, 0.1288, 0.5107], ["C", "2i", 0.4754, 0.1575, 0.4356], ["Br", "2i", 0.095, 0.7982, 0.6785], ["Br", "2i", 0.2075, 0.6623, 0.322], ["Br", "2i", 0.263, 0.2379, 0.8175], ["Br", "2i", 0.2767, 0.064, 0.1721]], "relaxed_in": "r²SCAN+rVV10", "starting_structure": "a measured one from the Crystallography Open Database"}, "values": {"electron_mass_mₑ": "over 50", "electron_masses_by_direction_mₑ": {"along a": 39, "along b": 44, "normal to the ab plane": "over 50"}, "electron_density_of_states_mass_mₑ": 14, "effective_density_of_conduction_states_at_300_K_per_cm3": 1.3e+21, "conduction_bottom_at": "zone-boundary point k = (0, 0, 0.5)", "distance_to_the_next_conduction_band_of_its_spin_eV": 4.18, "hole_mass_mₑ": 4.6, "hole_masses_by_direction_mₑ": {"at 7° from a": 2.7, "at 7° from b": 3.5, "normal to the ab plane": "over 50"}, "hole_density_of_states_mass_mₑ": 7.5, "effective_density_of_valence_states_at_300_K_per_cm3": 5.2e+20, "valence_top_at": "Γ", "distance_to_the_next_valence_band_of_its_spin_eV": 0.0}, "ground_state": {"method": "r²SCAN+rVV10", "program": "dft", "energy_above_hull_meV_per_atom": 77, "magnetic_order": "antiferromagnetic", "kind_of_order_is_decided_in_this_method": false}, "notes_on_the_results": {"notes": ["Electrons, whose edge lies at the zone-boundary point k = (0, 0, 0.5): 39.0 mₑ along a, 43.8 along b and 3000 normal to the ab plane, with a harmonic mean of 61. Their density-of-states mass, with all bands and valleys, is 14.0 mₑ. At the edge's own wavevector, the next band of its spin lies 4.34 eV higher. Among the states within 0.1 eV of the edge, that vertical distance falls to about 4.18 eV.", "The valence band comes within 0.02 eV of its top at the zone-boundary point k = (0, 0, 0.5) too.", "Holes, whose edge lies at Γ: 2.70 mₑ at 7° from a, 3.51 at 7° from b and over 7300 normal to the ab plane, with a harmonic mean of 4.57. Their band comes within 0.02 eV of that edge at the zone-boundary point k = (0, 0, 0.5), where the gap counts as direct. Their density-of-states mass, with all bands and valleys, is 7.51 mₑ. At the edge's own wavevector, the next band of its spin lies 0.01 eV lower. Among the states within 0.1 eV of the edge, that vertical distance falls to zero.", "The gap of these bands, 0.84 eV, is well under HSE06's, 2.17, but HSE06 can overstate the gaps of such compounds, so either may be the nearer.", "The remaining notes are on the crystal's structure and ground state.", "The magnetic order is undecided, since the lowest states are too close to rank with confidence."], "on_the_method": {"known_error": "We have no test on magnets or on crystals of molecules or on bands as narrow as its electrons' and holes', whose masses depend strongly on the functional, and whose real carriers often hop as small polarons."}}, "run_times": {"this_property": ["r²SCAN+rVV10 single point with band energies, 5 runs (58 atoms, 64 k-points, spin-polarised): from 96 s (bands at 46 k-points) to 7.6 min (bands at 291 k-points) on 16 vCPUs, summing to 23 min.", "BoltzTraP2, band interpolation and Boltzmann transport (58 atoms, 14 bands, 589 irreducible k-points): 9 s on 4 vCPUs (AMD EPYC).", "Together these used 6.2 vCPU-hours."]}}